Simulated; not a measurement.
{"formula": "InAlSnF6", "space_group": "Cm", "property": "Seebeck coefficient against doping and temperature", "of": {"carriers": "holes"}, "method": {"name": "Boltzmann equation at a constant relaxation time, on r²SCAN's bands with spin–orbit coupling and without rVV10", "program": "The DFT code and BoltzTraP2 26.3.1", "known_error": "In our only tests with gaps over 1 eV in r²SCAN, on three oxides and TiCoSb, whose gaps reach 2.2 eV, it fell short of all 14 measured coefficients, typically by a third."}, "notes": ["BoltzTraP2 interpolated the bands from 422 k-points that symmetry leaves distinct, and misses further points near the edges by about 1 meV.", "Each mass is that of one parabolic band with as many holes and the same conductivity or Seebeck coefficient.", "The values without an axis are for grains of all orientations side by side. In so low a symmetry the axes are the conductivity's principal ones, which are found anew at each doping and temperature.", "While one sign of carrier conducts, the coefficient depends on how the relaxation time changes with energy, and not on its length. The second set of values has scattering in proportion to the density of states, which in doped crystals missed measurements by more, nearly always falling short, and sometimes had the wrong sign.", "Doping only moves the Fermi level in the static crystal's bands, which is crude at 10²¹ per cm³. Phonon drag and polarons are left out, and whether the crystal can be so doped or so heated isn't calculated.", "The remaining notes are on the crystal's structure and ground state.", "The gap of a halide in r²SCAN+rVV10 is typically 25 to 35% too narrow, by our tests."], "caution": "Some of these results are doubtful; see the notes after them.", "values": {"net_doping_per_cm3": [1e+18, 1e+19, 1e+20, 1e+21], "seebeck_coefficient_microvolt_per_K": {"300 K": [766, 568, 370, 175], "600 K": [811, 612, 414, 213], "900 K": [824, 626, 427, 225]}, "seebeck_coefficient_with_scattering_by_density_of_states_microvolt_per_K": {"300 K": [710, 512, 317, 144], "600 K": [802, 603, 406, 212], "900 K": [832, 634, 435, 237]}, "seebeck_coefficient_by_axis_microvolt_per_K": {"best conducting": {"300 K": [759, 560, 362, 167], "600 K": [803, 604, 406, 205], "900 K": [818, 619, 421, 219]}, "second": {"300 K": [778, 580, 383, 190], "600 K": [824, 625, 427, 226], "900 K": [833, 635, 436, 234]}, "third": {"300 K": [764, 565, 367, 171], "600 K": [805, 607, 408, 207], "900 K": [819, 621, 422, 220]}}, "conductivity_over_relaxation_time_1e18_per_ohm_m_s": {"300 K": [0.0061, 0.061, 0.61, 5.6], "600 K": [0.0043, 0.043, 0.43, 4.0], "900 K": [0.0033, 0.033, 0.33, 3.1]}, "conductivity_over_relaxation_time_by_axis_1e18_per_ohm_m_s": {"best conducting": {"300 K": [0.01, 0.1, 1.0, 9.3], "600 K": [0.0069, 0.069, 0.68, 6.3], "900 K": [0.0051, 0.051, 0.51, 4.8]}, "second": {"300 K": [0.0062, 0.062, 0.61, 5.8], "600 K": [0.0048, 0.048, 0.48, 4.6], "900 K": [0.0039, 0.039, 0.39, 3.7]}, "third": {"300 K": [0.0018, 0.018, 0.18, 1.6], "600 K": [0.0012, 0.012, 0.12, 1.1], "900 K": [0.00091, 0.0091, 0.091, 0.85]}}, "fermi_level_below_the_valence_band_top_eV": {"300 K": [-0.17, -0.11, -0.05, 0.02], "600 K": [-0.39, -0.28, -0.16, -0.03], "900 K": [-0.63, -0.45, -0.27, -0.09]}, "conductivity_mass_in_electron_masses": {"300 K": [4.6, 4.6, 4.6, 5.1], "600 K": [6.5, 6.5, 6.6, 7.0], "900 K": [8.5, 8.5, 8.5, 9.0]}, "seebeck_mass_in_electron_masses": {"300 K": [8.2, 8.2, 8.2, 7.7], "600 K": [5.8, 5.8, 5.8, 5.4], "900 K": [4.3, 4.3, 4.3, 4.0]}, "highest_power_factor_over_relaxation_time_1e10_W_per_m_K2_s": {"300 K": 17, "600 K": 18, "900 K": 16}, "doping_at_that_power_factor_per_cm3": {"300 K": 9e+20, "600 K": 1e+21, "900 K": 1e+21}, "seebeck_coefficient_at_that_power_factor_microvolt_per_K": {"300 K": 182, "600 K": 213, "900 K": 225}, "gap_of_these_bands_eV": 3.75}, "structure": {"cell": {"a": 9.117, "b": 6.019, "c": 4.92, "beta": 90.42}, "sites": [["In", "2a", 0, 0, 0], ["Al", "2a", 0.3351, 0, 0.4335], ["Sn", "2a", 0.6603, 0, 0.5322], ["F", "2a", 0.2013, 0, 0.6907], ["F", "2a", 0.4958, 0, 0.2008], ["F", "4b", 0.2395, 0.2162, 0.2507], ["F", "4b", 0.4477, 0.2078, 0.6101]], "relaxed_in": "r²SCAN+rVV10", "starting_structure": "a calculated one from the Alexandria database"}, "ground_state": {"method": "r²SCAN+rVV10", "program": "dft", "energy_above_hull_meV_per_atom": 93, "magnetic_order": "none"}, "notes_on_the_results": {"notes": ["The bands have a gap of 3.75 eV, against a gap of 3.80 eV without spin–orbit coupling.", "Within 0.3 eV of their top, the valence bands have maxima at a point near k = (0, 0.56, 0) (2 valleys) and at the zone-boundary point k = (1, 0, −0.5) (one valley, 0.01 eV lower). Here k is in the reciprocal axes of the conventional cell. Valleys with a barrier of under 15 meV between them count as one.", "The highest power factor is sought among the dopings of 10¹⁷ to 10²¹ per cm³ that give the coefficient the carriers' own sign, and leave the Fermi level within 0.5 eV of the gap. At 600 and 900 K it is still rising at one of those limits.", "The remaining notes are on the crystal's structure and ground state.", "The crystal's relaxation began in space group P1 with 9 atoms in the primitive cell, and ended within 0.03 Å of the higher symmetry of space group Cm."]}, "run_times": {"this_property": ["r²SCAN single point (9 atoms, 80 k-points): 11 s on 4 vCPUs (AMD EPYC).", "r²SCAN single point (9 atoms, 288 k-points): 14 s on 16 vCPUs (AMD EPYC).", "r²SCAN single point with band energies (9 atoms, 80 k-points, bands at 245 k-points): 11 s on 16 vCPUs (AMD EPYC).", "r²SCAN single point with band energies, 2 runs (9 atoms, 80 k-points): 12 s (bands at 39 k-points) and 12 s (bands at 15 k-points) on 4 vCPUs (AMD EPYC).", "r²SCAN+SOC single point with band energies, 3 runs (9 atoms, 80 k-points): from 10 s (bands at 7 k-points) to 53 s (bands at 299 k-points) on 16 vCPUs (Intel Xeon), summing to 85 s.", "BoltzTraP2, band interpolation and Boltzmann transport (9 atoms, 10 bands, 422 irreducible k-points): 8 s on 4 vCPUs (AMD EPYC).", "BoltzTraP2, band interpolation and search for valleys (9 atoms, 10 bands, 422 irreducible k-points): 5 s on 4 vCPUs (AMD EPYC).", "Together these used 33 vCPU-minutes."]}}